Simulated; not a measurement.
{"formula": "YZnAsO", "space_group": "P4/nmm", "property": "point defect", "of": {"defect": "Zr on Y's site"}, "method": {"name": "DD-RSH-CAM supercell at one k-point, with the atoms held where r²SCAN left them after a search in PBEsol, and corrected for its size", "program": "VASP 6.6.1, with our DFT code for the band gap and the permittivities, and pydefect 0.10.1 for the correction", "known_error": "Seventeen donors' levels were 0.19 eV from measured ones on average, but the six deeper than 0.1 eV were 0.4 off and the worst 1.7."}, "notes": ["Charges from +1 to −1 were calculated, in a supercell of 64 atoms whose images lie 11.1 Å apart. There, at one mean-value k-point, away from Γ, VASP relaxed eight defect structures with PBEsol, and then, with r²SCAN, the best at each charge that the defect held. A relaxation stops, often at its first step in the second functional, once it is predicted to gain under 4 meV more in the first or 8 meV in the second, and that gain is counted. One that runs out of steps may have up to 50 meV left. The size correction (after Kumagai and Oba) uses a static permittivity of 18 to 29 by axis.", "VASP then ran DD-RSH-CAM on three of the defect's structures and on the perfect cell, with the atoms held. Those are the states that were stable in r²SCAN or might become so, with any other spin that lay lowest in PBEsol but that neither of the two could hold, and the hybrid hasn't tested any other charge. The valence-band top is the perfect cell's highest level, moved by r²SCAN's step from its k-point to the true top, and the gap of 1.9 eV is DD-RSH-CAM's by our DFT code. DD-RSH-CAM's share of exact exchange falls from 100% at short range to 11% at long range, which is the inverse of the crystal's electronic permittivity, and is half way between at 0.4 Å.", "Only the nearest neighbours are listed, so longer bonds may be left out.", "In our tests on nine oxides of Zn, Cd or main-group metals, DD-RSH-CAM's gap was always wider than the measured one, by 0.7 eV on average. So this gap may be too wide, and levels may lie nearer one edge or both than is given.", "The remaining notes are on the crystal's structure and ground state.", "The gap in r²SCAN is typically 20 to 30% too narrow, by our tests."], "caution": "Some of these results are doubtful; see the notes after them.", "structure": {"origin_choice": 2, "cell": {"a": 3.938, "c": 8.88}, "sites": [["Y", "2c", 0.25, 0.25, 0.3783], ["Zn", "2a", 0.75, 0.25, 0], ["As", "2c", 0.25, 0.25, 0.8197], ["O", "2b", 0.75, 0.25, 0.5]], "relaxed_in": "r²SCAN", "starting_structure": "a calculated one from the Materials Project"}, "values": {"host_band_gap_eV": 1.86, "stable_charges": [1, 0], "further_charges_may_be_stable": true, "transition_levels": [{"charges": "+1/0", "above_valence_band_eV": 1.42, "below_conduction_band_eV": 0.44}]}, "ground_state": {"method": "r²SCAN", "program": "our DFT code", "energy_above_hull_meV_per_atom": 0, "magnetic_order": "none"}, "notes_on_the_results": {"notes": ["As the Fermi level rises through the gap, the defect's charge goes from +1 to 0. (+1/0) lies 1.42 eV above the valence-band top and 0.44 eV below the conduction-band bottom. No negative state was found to be stable in the gap (but no starting structure put a second electron into the first one's distortion).", "Counting from the valence-band top, the study from r²SCAN's energies, in HSE06's gap of 1.8 eV, has (+1/0) at 1.14 eV. That puts (+1/0) 0.66 eV below HSE06's conduction-band bottom. That study's energy at a charge of 0 isn't plain r²SCAN's, whose self-interaction tends to spread a carrier. The trapped electron's energy is taken from its orbital, as calculated in the same structure without that carrier.", "At a charge of +1, it has 4 O at 2.08 Å, where Y had 4 O at 2.25 Å. At a charge of 0, with one unpaired electron and 75% of the atoms' spin on one Zr, it has 4 O at 2.11 Å, where Y had 4 O at 2.25 Å.", "With self-interaction taken out, the study in r²SCAN traps an electron 0.66 eV from the conduction-band bottom, at a charge of 0. Methods can differ by half an eV or more on such a carrier, even on one structure.", "Where Zr has a partly filled d or f shell, its levels are less sure, since its structures and spins come from semilocal functionals, and a hybrid too can misplace such a shell. At a charge of −1 the extra electrons spread widely from each of the search's usual starting structures that settled in PBEsol, whose conduction band lies too low. So three distorted starting structures were relaxed again at a k-point where that band lies 0.26 eV higher. None gave a settled structure with those electrons localised in the gap. A DX centre isn't ruled out."]}, "run_times": {"this_property": ["Our DFT code, r²SCAN DFPT permittivity and Born charges with their ground state (8 atoms, 100 k-points, 500-point k-mesh for the density and further k-points of its own for the field's response): 3.7 min on 4 vCPUs (AMD EPYC).", "Our DFT code, RPA@r²SCAN dielectric matrix at one q-point with its ground state (8 atoms, 4 k-points, 1,236 empty bands, 150 eV screening cutoff): 19 s on 16 vCPUs (AMD EPYC).", "Our DFT code, DD-RSH-CAM single point (8 atoms, 64 k-points): 23 s on 16 vCPUs (AMD EPYC).", "Our DFT code, DD-RSH-CAM's screened stand-in single point with band energies (8 atoms, 64 k-points, bands at 1 k-point): 29 s on 16 vCPUs (AMD EPYC).", "Our DFT code, r²SCAN single point (8 atoms, 64 k-points): 6 s on 4 vCPUs (AMD EPYC).", "Our DFT code, HSE06 single point with band energies (8 atoms, 64 k-points, bands at 1 k-point): 26 s on 16 vCPUs (AMD EPYC).", "Our DFT code, r²SCAN single point with band energies (8 atoms, 128 k-points, bands at 4 k-points): 5 s on 4 vCPUs (AMD EPYC).", "Our DFT code, r²SCAN DFPT Γ-point phonons, permittivity and Born charges with their ground state (8 atoms, 100 k-points, 500-point k-mesh for the density and further k-points of its own for the field's response): 59 s on 16 vCPUs (AMD EPYC).", "pydefect, finite-size charge corrections, 11 runs: 2 to 4 s each on 4 vCPUs (Intel Xeon), summing to 28 s.", "Its runs, timed or not, include those on the perfect crystal, and the semilocal search for the defect's structures."]}}